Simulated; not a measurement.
{"formula": "Ba2Pd4Sn3As", "space_group": "P-4m2", "property": "Bader charges", "method": {"name": "r²SCAN, with Bader's analysis of the density", "program": "our DFT code", "known_error": "In our tests on over 100 crystals, our DFT code's and VASP's mean charges of an element differed by 0.01 e in the median, and by about 0.3 e at most, in perchlorates, where our DFT code's match a calculation with all the electrons."}, "notes": ["Sites are numbered by element in the order of the structure's list, and are given only where an element's atoms differ by 0.05 e or more.", "A Bader charge is not an oxidation state: in a salt it's usually smaller, and in an alloy it also counts how the atoms share the space.", "Our own script averages the atoms' charges, and gives any maximum of the density on a bond between two like atoms of a non-metal or metalloid to those atoms.", "Electrons between the atoms, as in an electride, count as an atom's unless the density has a maximum there.", "The values leave out spin–orbit coupling."], "values": {"mean_charges_e": {"Ba": 1.3, "Pd": -0.7, "Sn": 0.22, "As": -0.47}, "charges_of_unlike_sites_e": {"Pd1": -0.73, "Pd2": -0.72, "Pd3": -0.67, "Sn1": 0.26, "Sn2": 0.21}, "mean_basin_volumes_Å3": {"Ba": 25.9, "Pd": 23.1, "Sn": 23.8, "As": 23.3}}, "structure": {"cell": {"a": 4.775, "c": 10.471}, "sites": [["Ba", "2g", 0, 0.5, 0.2564], ["Pd", "1a", 0, 0, 0], ["Pd", "1b", 0.5, 0.5, 0], ["Pd", "2g", 0, 0.5, 0.6184], ["Sn", "1c", 0.5, 0.5, 0.5], ["Sn", "2g", 0, 0.5, 0.8827], ["As", "1d", 0, 0, 0.5]], "relaxed_in": "r²SCAN", "starting_structure": "a calculated one from the Alexandria database"}, "ground_state": {"method": "r²SCAN", "program": "our DFT code", "energy_above_hull_meV_per_atom": 48, "magnetic_order": "none"}, "run_times": {"this_property": ["Our DFT code, r²SCAN single point with Bader charges (10 atoms, 384 k-points): 50 s on 4 vCPUs (AMD EPYC)."]}}